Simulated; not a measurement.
{"material": "amorphous Zn₆₉Ga₂₂In₉ oxide", "family": "amorphous oxide semiconductors", "design": {"base": "Zn", "second": "In", "second_percent": 9, "third": "Ga", "third_percent": 22, "fourth": null, "fourth_percent": 0}, "nominal_atomic_percent": {"Ga": 10.21, "In": 4.18, "O": 53.6, "Zn": 32.02}, "method": "The learned potential PET-MAD-S 1.6 cooled 6 melts of about 98 atoms (starting temperature 2700 to 3100 K) at 58 to 68 K/ps, with its pressure corrected to DFT's, to 45% of their starting temperature, and then to 300 K in a few ps. r²SCAN+rVV10 then relaxed each glass's atoms and volume at 0 K. Springs kept the hot anions from pairing. So fast a quench leaves more disorder than a real glass has, and the composition may really crystallise or unmix. VASP then calculated the cells in r²SCAN+rVV10 at one k-point, without spin. A cell counts as relaxed if no force is over 0.15 eV/Å. A learned potential proposes how the ions follow a strain or a field, and directions in which it slides are pinned. That can leave one cell's modulus a fifth too high. The moduli are Voigt's averages, an upper bound. Neighbours are counted within 1.32 times the cation's usual distance to its three nearest anions, and their means are over the cations. The mean bond length averages each kind of bond's median. The formation energy is from the elements' crystals and molecules, whose runs had their own cutoff and k-meshes, with no correction. The electrons' responses are plain r²SCAN's. ε∞ is from our DFT code, by perturbation theory on a 3×3×3 mesh, with the cells as VASP had relaxed them. The ions' part of κ is VASP's, with Born charges from a finite field at one k-point. The spectrum is VASP's, of independent electrons on a 3×3×3 mesh, with the empty bands raised by HSE06's shift. Tauc's line is fitted where α is 30,000 to 200,000 per cm, and no gap is given where it ends well below the cells' lowest transitions. The index is at 633 nm, from our DFT code's ε∞, with that spectrum's dispersion.", "check_against_measurements": {"summary": "Against measurements on dense films and bulk glasses of oxides and oxynitrides, this method's mean error, and its root-mean-square error in a change, were: density 1% low and 5% (45 cases); Young's modulus 18% low and 21% (29 cases); index 1% high and 3% (34 cases); dielectric constant κ 3% low and 37% (76 cases); Tauc gap 13% low and 23% (31 cases, and 1 with no value). Over amorphous materials of all sorts, they were 1% high and 2% for 50 bond lengths, and 1% high and 13% for 53 coordination numbers. No formation energy or thermal conductivity was compared. Those cases had ε∞ from VASP's finite field at one k-point, so the index and κ with our DFT code's ε∞ haven't been compared with measurements.", "properties": {"density": {"bar": "met", "least_change_taken_as_resolved": "12%"}, "Young's modulus": {"bar": "missed, with an error in a change of 21% (23% among films), against a bar of 11% and 64% for predicting no change", "least_change_taken_as_resolved": "26%"}, "refractive index": {"bar": "missed, with an error in a change of 4.1% among films, against a bar of 3.5% and 19% for predicting no change", "least_change_taken_as_resolved": "7%"}, "dielectric constant κ": {"bar": "missed, with an error in a change of 37% (45% among films), against a bar of 15% and 90% for predicting no change", "least_change_taken_as_resolved": "57%"}, "mean bond length": {"bar": "missed, with an error in a change of 2.7% among films, against a bar of 2% and 22% for predicting no change", "least_change_taken_as_resolved": "4%"}, "mean coordination number": {"bar": "missed, with an error in a change of 13% (15% among films), against a bar of 10% and 69% for predicting no change", "least_change_taken_as_resolved": "17%"}}}, "density_g_per_cm3": {"mean": 5.529, "standard_error": 0.03, "cells": 6}, "youngs_modulus_gpa": {"mean": 90.769, "standard_error": 3.611, "cells": 6}, "refractive_index": {"mean": 2.073, "standard_error": 0.007, "cells": 4}, "static_dielectric_constant": {"mean": 12.67, "standard_error": 0.523, "cells": 4}, "mean_coordination": {"mean": 4.305, "standard_error": 0.043, "cells": 6}, "mean_bond_length_angstrom": {"mean": 1.977, "standard_error": 0.004, "cells": 6}, "formation_energy_ev_per_atom": {"mean": -1.672, "standard_error": 0.003, "cells": 6}, "reuss_lower_bound_on_youngs_modulus_gpa": 82.059, "neighbours": {"Ga": {"O": {"number": 4.267, "median_distance_angstrom": 1.87}}, "In": {"O": {"number": 5.333, "median_distance_angstrom": 2.15}}, "O": {"Ga": {"number": 0.815, "median_distance_angstrom": 1.87}, "In": {"number": 0.408, "median_distance_angstrom": 2.15}, "Zn": {"number": 2.506, "median_distance_angstrom": 1.984}}, "Zn": {"O": {"number": 4.186, "median_distance_angstrom": 1.984}}}, "notes_on_the_results": {"remarks": ["HSE06's highest filled and lowest empty levels at Γ, which may be a defect's, lie 2.44, 2.67, 2.23, 2.52 eV apart in the cells. It puts the six levels on each side of the gap 1.27 eV further apart, on average, than r²SCAN does.", "No Tauc gap is given, since the fitted line ends below the cells' lowest transitions.", "The cells' own indices are 2.060, 2.064, 2.087, 2.081, and those cells' mean density is 5.506 g/cm³."]}, "run_times": ["r²SCAN response to a field in our DFT code, 4 runs (97 to 99 atoms): 25 to 31 s each on one H100."]}